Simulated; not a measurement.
{"formula": "Th6PdSb2", "space_group": "P-62m", "property": "plasma frequency and Fermi velocity", "method": {"name": "r²SCAN+rVV10", "program": "The DFT code and BoltzTraP2 26.3.1", "known_error": "In our tests on 28 metals, its plasma frequencies missed the measured ones by 13% in the median and were mostly too high, most of all in the magnets Fe and FeSn, at 1.7 and 2.6 times the measured."}, "notes": ["BoltzTraP2 interpolated the bands from 192 irreducible k-points. The sums over the Fermi surface are at 300 K, without spin–orbit coupling. The plasma frequency is Drude's, unscreened. All electrons are taken to have one mean free path λ, which isn't calculated. Correlations that make electrons heavier are left out."], "structure": {"cell": {"a": 8.728, "c": 3.962}, "sites": [["Th", "3f", 0.4193, 0, 0], ["Th", "3g", 0.749, 0, 0.5], ["Pd", "1a", 0, 0, 0], ["Sb", "2d", "1/3", "2/3", 0.5]], "relaxed_in": "r²SCAN+rVV10", "starting_structure": "a calculated one from the Open Quantum Materials Database"}, "values": {"plasma_frequency_eV": 3.21, "rms_fermi_velocity_1e5_m_per_s": 3.46, "resistivity_times_mean_free_path_1e-16_ohm_m2": 18.3, "lowest_plasma_frequency_eV": 2.32, "highest_plasma_frequency_eV": 4.48, "resistivity_times_mean_free_path_along_best_axis_1e-16_ohm_m2": 10.3, "resistivity_times_mean_free_path_along_worst_axis_1e-16_ohm_m2": 30.1}, "ground_state": {"method": "r²SCAN+rVV10", "program": "dft", "energy_above_hull_meV_per_atom": 0, "magnetic_order": "none"}, "notes_on_the_results": {"notes": ["The plasma frequency is 2.32 eV in the ab plane and 4.48 along c, with a root mean square of 3.21. On their own k-mesh, these sums have 0.95 states per eV and atom at the Fermi level.", "The resistivity times λ is 30.1 × 10⁻¹⁶ Ω m² in the ab plane and 10.3 along c, with a harmonic mean of 18.3."]}, "run_times": {"this_property": ["r²SCAN+rVV10 single point with band energies, 5 runs (9 atoms, 250 k-points): from 7 s (bands at 42 k-points) to 25 s (bands at 320 k-points) on 16 vCPUs (AMD EPYC), summing to 72 s.", "BoltzTraP2, band interpolation and Boltzmann transport, 3 runs (9 atoms, 7 bands): from 3 s (42 irreducible k-points) to 3 s (192 irreducible k-points) on 4 vCPUs (Intel Xeon), summing to 9 s.", "Together these used 20 vCPU-minutes."]}}